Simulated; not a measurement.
{"formula": "AlTi2VO6", "space_group": "P1", "property": "magnetocrystalline anisotropy and orbital moments", "method": {"name": "r²SCAN with spin–orbit coupling, in the projected form, by second variation, without the spins' canting", "program": "dft", "known_error": "Our tests hardly cover such a crystal, and so don't give its error. r²SCAN has no unique form for spins that can tilt. On 60 random magnets with small cells, in the DFT code but with older PAW data and coarser k-meshes, the spin–orbit part in its multicollinear form, which we trust less, differed from the projected form's by a median of 21%, and had the other sign for 6."}, "notes": ["These values belong to the calculated collinear order, which may well not be the real one, and another order would have others.", "The remaining notes are on the crystal's structure and ground state.", "In our tests on oxides, the gap in r²SCAN with a U missed measured ones by 0.5 eV on average, and was about as often too wide as too narrow.", "r²SCAN+U can choose the wrong magnetic order, or give one to a crystal that really has none.", "With a U, an order of the d orbitals can distort a crystal far more than it really does."], "caution": "Some of these results are doubtful; see the notes after them.", "values": {"anisotropy_constant_MJ_per_m3": 0.018, "anisotropy_energy_meV_per_magnetic_atom": 0.0056, "easy_axis": "[0.40 1 0.24]", "hard_axis": "[0.21 −0.73 1]", "direction_is_clear_of_the_known_error": false, "orbital_moments_μB": {"spins along [0.40 1 0.24]": {"Ti2": 0.0, "Ti1": -0.016, "V": -0.023}, "spins along [1 −0.73 0.08]": {"Ti2": -0.002, "Ti1": -0.017, "V": -0.023}}}, "structure": {"cell": {"a": 5.04, "b": 5.042, "c": 5.385, "alpha": 62.12, "beta": 89.85, "gamma": 60.13}, "sites": [["Al", "1a", 0, 0, 0], ["Ti", "1a", 0.3008, 0.4037, 0.8977], ["Ti", "1a", 0.7986, 0.4038, 0.3943], ["V", "1a", 0.4975, 0.0058, 0.4958], ["O", "1a", 0.0743, 0.1934, 0.197], ["O", "1a", 0.1865, 0.2, 0.7135], ["O", "1a", 0.3878, 0.5391, 0.1982], ["O", "1a", 0.6106, 0.4792, 0.7167], ["O", "1a", 0.736, 0.8741, 0.199], ["O", "1a", 0.9079, 0.903, 0.712]], "relaxed_in": "r²SCAN+U (U = 1.4 eV on Ti and 1 eV on V)", "starting_structure": "a calculated one from the Alexandria database"}, "ground_state": {"method": "r²SCAN+U", "program": "dft", "energy_above_hull_meV_per_atom": 37, "magnetic_order": "antiferromagnetic"}, "notes_on_the_results": {"notes": ["In the calculated order, spins are opposed in all of the Ti1–V pairs at 2.72 Å and in none at 3.43 Å. An element's sites are numbered as they come in the structure. The real crystal's pattern can be another.", "These values may be far off, even in sign, since it is an insulator whose Ti has 0 of one spin's d orbitals, and none of the other's, over 80% full.", "Spin–orbit coupling is added to the collinear state by second variation. In r²SCAN the spin moments within atomic spheres are Ti2 ±0.03, Ti1 ±0.50, V ±1.88 μB. This calculation leaves out the U, so its moments and gap differ from the ground state's. The magnetic atoms are taken to be those of Ti1 and V. Without spin–orbit coupling, and on a rough k-mesh, the gap is about 0.4 eV.", "The easiest direction comes out as [0.40 1 0.24]. Spins along [1 −0.73 0.08] cost 0.0056 meV per magnetic atom more, and along [0.21 −0.73 1], the hardest, 0.0117. The barrier between the first two is K = 0.0179 MJ/m³. K is less than semilocal functionals usually miss by in an insulator, so which direction is easier isn't settled.", "In meV per magnetic atom, the energy along [1 −0.73 0.08] less that along [0.40 1 0.24] is made of −0.0014 from spin–orbit coupling in second variation and +0.0070 from the dipolar fields between the atoms (without a sample's shape). Half the change in each element's spin–orbit energy is Al +0.0000, Ti −0.0008, V −0.0006, O −0.0001. That splits what two elements cause together equally between them, and would add up to the first part if second order were exact.", "Orbital moments are means over a site's atoms, projected on orthogonalised (Löwdin) atomic orbitals, in second variation, and positive where parallel to the atom's spin.", "The dipolar part is summed over the spin density of the run without spin–orbit coupling. It leaves out each atom's field on itself, taking an atom to be all the points that lie nearest to it. With touching spheres as the atoms, it would be +0.0071 meV per magnetic atom, in place of +0.0070.", "In its projected form, r²SCAN sees the spin density only along the direction that is being tested, so a tilt of the spins away from that direction has no exchange field. Symmetry lets the spins cant when they lie along some of these directions. The projected form leaves out the energy of that canting, which can exceed the whole anisotropy, and reverse its sign. Second variation in the multicollinear form, which includes canting but can also give an ion a false anisotropy, above all one of spin ½, would make the whole energy along [1 −0.73 0.08] less that along [0.40 1 0.24] +0.0100 meV per magnetic atom, in place of +0.0056, and [0.19 −0.60 1] the easiest direction.", "The finest k-mesh has 640 points, with a smearing of 0.05 eV. The directions are compared by their free energies at that smearing. The PAW data and the cutoff, of 594 eV, are the defaults of the DFT code.", "The anisotropy is for 0 K, and includes the dipolar energy. We haven't tested the orbital moments against measurements. The anisotropy belongs to the distorted crystal, and can be quite different in space group R3, with which the relaxation began.", "The remaining notes are on the crystal's structure and ground state.", "The crystal's structure is within 0.1 Å of space group R3.", "The crystal's relaxation began in space group R3 with 10 atoms in the primitive cell, and didn't keep that symmetry."]}, "run_times": {"this_property": ["r²SCAN single point (20 atoms, 80 k-points, spin-polarised): 38 s on 8 vCPUs (Intel Xeon).", "NumPy and SciPy, dipolar sum over the spin density: 9 s on 8 vCPUs (Intel Xeon).", "r²SCAN single point with force-theorem magnetic anisotropy, continued from the converged state, 3 runs (20 atoms, 80 k-points, spin-polarised): from 1.8 min to 9.6 min (640-point k-mesh for the non-self-consistent bands) on 8 vCPUs (Intel Xeon), summing to 20 min.", "Together these used 2.8 vCPU-hours."]}}